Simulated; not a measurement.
{"series": "Wurtzites with 2 Ca on cation sites and 2 Hf on cation sites, in a cell of 48 formula units, stress-free", "what_changes": "the host", "about": "These values are gathered from the members' own records, and the series may have further members that aren't given here. A pair of members is compared in the methods that have both. The methods disagree on it if two put it in opposite orders, each by more than any stated margin, and it's otherwise too close to tell if one is within that margin. Signs are counted likewise. A percentage is null where the mean size is within the margin. Agreement between methods doesn't show that they're right.", "quantities": [{"quantity": "the rock salt phase's energy over the wurtzite phase's, in meV per formula unit"}, {"quantity": "the wurtzite phase's gap, in eV", "methods_and_checks": ["DFT, from structures that the learned potential PET-MAD proposed. Each semilocal functional has its own relaxations, and any other method is a single point on those of r²SCAN+rVV10. The gap counts a defect's level. The nearest checks against measurements follow. The HSE06 gap, against AlScN, AlBN, AlYN and ZnMgO films: 12% off on 13 values (mark 10%); the changes are 39% off; 7 of 8 go the right way. This missed our marks."], "members": [{"member": "AlN", "r²SCAN+rVV10": 4.05, "r²SCAN": 4.06, "PBEsol": 3.38, "HSE06": 4.84}, {"member": "GaN", "r²SCAN+rVV10": 2.25, "r²SCAN": 2.24, "PBEsol": 1.78, "HSE06": 3.16}, {"member": "Al0.75Sc0.25N", "r²SCAN+rVV10": 3.37, "r²SCAN": 3.38, "PBEsol": 2.97, "HSE06": 4.25}, {"member": "Al0.67Sc0.33N", "r²SCAN+rVV10": 3.31, "r²SCAN": 3.32, "PBEsol": 2.91, "HSE06": 4.16}], "agreement": {"margin": 0.03, "all methods": {"on_each_member's_sign": {"agree": 4, "disagree": 0}, "on_each_pair's_order": {"agree": 6, "disagree": 0}}, "r²SCAN against r²SCAN+rVV10": {"on_each_member's_sign": {"agree": 4, "disagree": 0}, "on_each_pair's_order": {"agree": 6, "disagree": 0}, "mean_difference": 0.005, "mean_absolute_difference_as_percent_of_the_mean_size": 0.3, "mean_absolute_difference_in_changes_between_members_as_percent_of_their_mean_size": 1.1}, "PBEsol against r²SCAN+rVV10": {"on_each_member's_sign": {"agree": 4, "disagree": 0}, "on_each_pair's_order": {"agree": 6, "disagree": 0}, "mean_difference": -0.485, "mean_absolute_difference_as_percent_of_the_mean_size": 14.9, "mean_absolute_difference_in_changes_between_members_as_percent_of_their_mean_size": 16.1}, "HSE06 against r²SCAN+rVV10": {"on_each_member's_sign": {"agree": 4, "disagree": 0}, "on_each_pair's_order": {"agree": 6, "disagree": 0}, "mean_difference": 0.858, "mean_absolute_difference_as_percent_of_the_mean_size": 26.4, "mean_absolute_difference_in_changes_between_members_as_percent_of_their_mean_size": 7.1}}}, {"quantity": "the barrier to uniform reversal by the layered hexagonal structure, in meV per formula unit"}, {"quantity": "the barrier on the lowest free path found, in meV per formula unit"}, {"quantity": "the polarisation that reverses by the layered hexagonal structure, in μC/cm²", "methods_and_checks": ["DFT, from structures that the learned potential PET-MAD proposed. Each semilocal functional has its own relaxations, and any other method is a single point on those of r²SCAN+rVV10. The nearest checks against measurements follow, for r²SCAN+rVV10. The polarisation, against the remanent one of AlScN, AlBN, AlYN, AlGdN, GaScN and ZnMgO films: 7% off on 15 values (mark 10%); the changes are 37% off; 6 of 6 go the right way. This met our marks."], "members": [{"member": "AlN", "r²SCAN+rVV10": 128.6, "r²SCAN": 128.5, "PBEsol": 127.5}, {"member": "GaN", "r²SCAN+rVV10": 129.4, "r²SCAN": 128.8, "PBEsol": 129.1}, {"member": "Al0.75Sc0.25N", "r²SCAN+rVV10": 109.7, "r²SCAN": 110.4, "PBEsol": 108.0}, {"member": "Al0.67Sc0.33N", "r²SCAN+rVV10": 103.3, "r²SCAN": 104.7, "PBEsol": 100.6}], "agreement": {"margin": 0.3, "all methods": {"on_each_member's_sign": {"agree": 4, "disagree": 0}, "on_each_pair's_order": {"agree": 5, "disagree": 0, "too_close_to_tell": 1}}, "r²SCAN against r²SCAN+rVV10": {"on_each_member's_sign": {"agree": 4, "disagree": 0}, "on_each_pair's_order": {"agree": 5, "disagree": 0, "too_close_to_tell": 1}, "mean_difference": 0.35, "mean_absolute_difference_as_percent_of_the_mean_size": 0.6, "mean_absolute_difference_in_changes_between_members_as_percent_of_their_mean_size": 7.0}, "PBEsol against r²SCAN+rVV10": {"on_each_member's_sign": {"agree": 4, "disagree": 0}, "on_each_pair's_order": {"agree": 6, "disagree": 0}, "mean_difference": -1.45, "mean_absolute_difference_as_percent_of_the_mean_size": 1.2, "mean_absolute_difference_in_changes_between_members_as_percent_of_their_mean_size": 8.0}}}]}